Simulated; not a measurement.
{"formula": "CaYAg6", "space_group": "Pm-3", "property": "Bader charges", "method": {"name": "r²SCAN, with Bader's analysis of the density", "program": "our DFT code", "known_error": "In our tests on over 100 crystals, our DFT code's and VASP's mean charges of an element differed by 0.01 e in the median, and by about 0.3 e at most, in perchlorates, where our DFT code's match a calculation with all the electrons."}, "notes": ["A Bader charge is not an oxidation state: in a salt it's usually smaller, and in an alloy it also counts how the atoms share the space.", "Our own script averages the atoms' charges, and gives any maximum of the density on a bond between two like atoms of a non-metal or metalloid to those atoms.", "Electrons between the atoms, as in an electride, count as an atom's unless the density has a maximum there."], "structure": {"cell": {"a": 5.451}, "sites": [["Ca", "1a", 0, 0, 0], ["Y", "1b", 0.5, 0.5, 0.5], ["Ag", "6f", 0.2503, 0, 0.5]], "relaxed_in": "r²SCAN", "starting_structure": "a calculated one from the Alexandria database"}, "values": {"mean_charges_e": {"Ca": 1.36, "Y": 1.68, "Ag": -0.51}, "mean_basin_volumes_Å3": {"Ca": 12.8, "Y": 15.3, "Ag": 22.3}}, "ground_state": {"method": "r²SCAN", "program": "our DFT code", "energy_above_hull_meV_per_atom": 68, "magnetic_order": "none"}, "run_times": {"this_property": ["Our DFT code, r²SCAN single point with Bader charges (8 atoms, 9×9×9 k-mesh): 18 s on 4 vCPUs (Intel Xeon)."]}}